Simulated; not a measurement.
{"material": "amorphous SiO₂/largely crystalline HfO₂ with an oxide layer of 75% Gd and 25% Ge", "family": "dipole layers between amorphous silica and largely crystalline hafnia", "design": {"dopant": "Ge", "codopant": "Gd", "share": 75}, "added_cations_1e14_per_cm2": {"Gd": 5.44, "Ge": 1.81}, "method": "Learned potentials made this structure. NEP89 quenched the two films, and PET-MAD relaxed them, and then, with every mass set to 25 u, melted the middle of the stack at 5000 K, held it at 3200 K for 4.5 ps, cooled it to 1400 K in 9 ps and then to 100 K, and relaxed it. r²SCAN in VASP at 420 eV (PAW, Γ point, dipole correction) then relaxed it for up to 12 steps, towards 0.12 eV/Å. Atoms tagged 0 stayed where the potentials put them, and those tagged 2 moved as one body. A threshold shift is the vacuum step of a blank, which is the same stack with a layer of HfO₂, less this stack's. The learned potential is poor for open 4f shells, so it melted Y in place of Gd, and only the DFT relaxation tells the two apart. There Gd is trivalent, with its 4f electrons held in the core, so their levels are left out of the gap. Our DFT code has no PAW file of Eu, Gd or Yb with 4f in the core, so VASP calculated these cells. The undoped ones are our DFT code's.", "check_against_measurements": "This method missed its check: for six elements, differences between mean shifts were 0.32 V off, where 0.25 was allowed and predicting no change gives 0.44. That supports a large change's direction, and not its size. The other quantities are unchecked. Measured with Gd alone, in other stacks: about −0.35 V from a cap of unknown dose, though +0.11 V without the gate's silicon overlayer (Caraveo-Frescas et al., Applied Physics Letters, 2012). No measured shift was compared for Ge.", "limits": "There is no silicon channel, gate metal or fixed charge, and the layer was put at the interface by hand. The potentials have no explicit long-range electrostatics. PET-MAD's energies favour large dipoles more than r²SCAN's do, so it probably exaggerates differences between layers. The slab's free faces can set its gap. The melt's height is fixed by an assumed volume for each oxide, which the added thickness mostly repeats.", "note": "This is one small glass. Its step scatters from glass to glass by 0.6 to 1.2 V, depending on the layer, so only the mean of many is a prediction. A state's shares are of its weight inside VASP's PAW spheres, and another division would give other shares.", "zero_of_the_shifts": "The blank only adds HfO₂ to HfO₂, which should shift nothing, yet its vacuum step lies 0.26 ± 0.05 V from that of the stack with no layer, for an unknown cause. So the zero of these shifts is unsure by about that much, and those from the blank were mostly more negative than the measured ones.", "threshold_shift_of_all_cells_V": {"mean": -0.382, "standard_error": 0.074, "cells": 127, "mean_from_the_stack_with_no_layer": -0.122}, "r2SCAN": {"vacuum_step_hafnia_less_silica_eV": -1.674, "slab_gap_eV": 3.694, "highest_filled_state_shares": {"O": 0.92, "Si": 0.01, "Hf": 0.0, "Gd": 0.07, "Ge": 0.0}, "lowest_empty_state_shares": {"O": 0.14, "Si": 0.0, "Hf": 0.86, "Gd": 0.0, "Ge": 0.0}, "threshold_shift_V": 0.09, "largest_force_left_eV_per_angstrom": 0.14, "dopants": {"Gd": {"effective_coordination_number": 5.3, "oxygen_bond_angstrom": 2.304, "share_of_its_oxygens_on_Si": 0.46, "share_of_its_oxygens_on_Hf": 0.46}, "Ge": {"effective_coordination_number": 3.92, "oxygen_bond_angstrom": 1.746, "share_of_its_oxygens_on_Si": 0.25, "share_of_its_oxygens_on_Hf": 0.5}}, "Si_O_Si_bridges": 43, "oxygens_on_one_Si": 10, "O_O_bonds": 0}, "structure_from_the_learned_potentials": {"cell_angstrom": [10.5, 10.5, 29.0], "elements": "O O Si O O O O Si O O O Si O O O Si O Si Si O O O O O O O Si O Si Si O O O Si O O Si O Si O Si O O O O Si O O Si O Si O O O O Si O O Si O O Si Si O O Si Si O Si Si O O O Hf O Hf O Hf Hf Hf Hf Hf O O O O O Hf O O O O O O O Hf O Hf O Hf O Hf O O Hf O Hf O Hf O O O Hf O O O O Hf O O O O O Hf O Hf Hf O O O Hf O Hf O O O O Hf O Hf O O O O O Gd Gd Gd O O Gd O O Ge O Gd O O O O O O Gd Ge O", "tags": "011101100111100111110100110110010101000001100110000011000111101100001101111222121222221211121211222122211122121111222122121211211211111122222121111111111111111111111", "positions_angstrom": [[8.967, 6.445, 8.153], [8.668, 6.556, 12.552], [2.122, 2.911, 11.566], [5.305, 4.79, 11.618], [9.405, 0.626, 8.039], [6.051, 7.224, 12.219], [9.469, 5.078, 10.342], [9.169, 3.607, 6.284], [5.308, 5.463, 5.325], [3.713, 5.288, 14.555], [7.827, 9.015, 12.564], [7.62, 7.57, 11.859], [3.493, 6.512, 11.985], [7.286, 8.563, 7.917], [1.901, 3.538, 7.566], [1.655, 9.219, 10.679], [8.686, 0.076, 10.569], [2.023, 4.36, 8.917], [9.756, 10.29, 9.374], [2.961, 9.436, 9.712], [4.008, 9.13, 7.406], [3.608, 4.717, 9.12], [6.119, 5.39, 7.758], [0.86, 5.498, 8.826], [5.31, 0.36, 11.572], [7.63, 1.034, 12.763], [3.455, 10.267, 8.401], [1.033, 7.768, 10.836], [6.018, 0.981, 12.916], [6.698, 5.622, 6.206], [3.082, 10.198, 5.244], [0.702, 10.423, 10.046], [2.336, 0.606, 7.577], [8.614, 10.413, 12.177], [7.866, 4.524, 5.859], [1.114, 1.826, 12.212], [9.377, 0.523, 6.412], [7.292, 7.122, 5.85], [1.704, 3.716, 5.963], [3.676, 7.601, 5.11], [1.979, 0.696, 5.982], [1.988, 9.78, 12.199], [5.04, 6.701, 9.784], [3.804, 6.419, 7.29], [4.608, 0.813, 8.924], [3.151, 6.47, 13.602], [5.984, 2.579, 10.456], [8.884, 2.026, 5.96], [8.414, 7.812, 8.827], [9.402, 3.874, 7.869], [4.685, 5.792, 8.481], [0.396, 0.261, 5.835], [1.513, 3.5, 10.178], [2.063, 4.159, 12.579], [2.661, 4.949, 5.4], [9.754, 5.168, 8.774], [0.123, 4.007, 5.602], [8.922, 0.92, 16.064], [6.189, 3.48, 11.81], [3.842, 7.871, 14.085], [7.767, 7.606, 10.281], [7.172, 8.71, 6.283], [1.092, 0.416, 12.975], [3.468, 2.129, 11.071], [8.358, 9.813, 5.914], [4.127, 9.036, 5.789], [3.829, 6.07, 5.707], [2.122, 2.226, 5.407], [4.954, 6.322, 11.356], [4.8, 1.442, 10.434], [5.762, 9.239, 5.617], [9.693, 8.755, 8.899], [3.852, 4.413, 20.262], [3.816, 3.312, 18.368], [2.194, 4.627, 18.201], [3.833, 9.476, 22.355], [0.331, 5.595, 23.835], [2.08, 1.64, 23.458], [3.71, 8.611, 17.955], [7.328, 4.232, 22.365], [5.556, 5.686, 19.789], [2.081, 6.892, 23.463], [9.071, 5.642, 21.883], [7.333, 8.04, 23.89], [9.069, 0.391, 21.872], [0.331, 8.038, 23.886], [3.84, 6.971, 19.372], [0.33, 4.229, 22.36], [7.355, 9.69, 20.321], [10.215, 1.503, 18.878], [7.077, 6.947, 19.542], [5.584, 8.362, 22.074], [9.047, 3.964, 18.28], [2.08, 5.641, 21.88], [2.352, 7.562, 16.91], [0.557, 3.289, 18.296], [7.328, 2.787, 23.888], [7.33, 9.478, 22.355], [9.077, 3.116, 22.071], [8.257, 2.34, 17.296], [9.08, 8.362, 22.071], [0.33, 9.477, 22.357], [7.325, 0.345, 23.829], [0.299, 4.51, 20.184], [0.326, 7.186, 17.237], [8.852, 6.646, 17.825], [9.076, 1.641, 23.457], [5.579, 3.115, 22.074], [9.075, 0.1, 19.693], [5.582, 5.644, 21.881], [5.73, 9.265, 18.313], [4.174, 9.549, 16.158], [7.225, 7.89, 17.744], [0.374, 2.932, 16.436], [3.832, 0.342, 23.828], [2.082, 3.112, 22.068], [0.331, 2.785, 23.881], [8.919, 5.524, 19.594], [5.578, 0.392, 21.87], [3.831, 8.036, 23.885], [7.28, 4.513, 20.263], [2.081, 8.362, 22.071], [0.573, 6.905, 19.24], [5.582, 6.891, 23.468], [5.784, 7.076, 16.616], [1.962, 0.344, 19.696], [5.578, 1.638, 23.458], [5.353, 4.644, 18.106], [2.208, 2.225, 19.131], [0.322, 0.344, 23.828], [5.733, 0.234, 19.665], [8.918, 9.351, 18.061], [2.131, 5.835, 19.79], [4.788, 1.51, 18.412], [0.01, 8.785, 15.902], [0.343, 9.754, 20.267], [7.327, 5.595, 23.845], [9.079, 6.892, 23.467], [3.827, 2.784, 23.887], [3.831, 4.228, 22.362], [2.078, 0.389, 21.875], [9.999, 4.564, 13.589], [3.83, 5.594, 23.837], [3.815, 9.901, 20.125], [6.637, 2.721, 16.306], [5.754, 8.492, 14.763], [4.919, 1.242, 16.134], [1.275, 4.298, 14.864], [2.223, 9.91, 18.032], [10.024, 10.412, 12.946], [5.469, 4.801, 15.838], [7.674, 8.846, 15.864], [7.152, 5.3, 14.593], [9.118, 9.751, 16.301], [7.691, 3.879, 12.171], [0.485, 5.844, 11.714], [5.582, 2.559, 13.055], [7.483, 1.284, 18.821], [0.413, 5.61, 16.283], [5.615, 0.187, 14.25], [1.69, 0.437, 14.456], [1.557, 6.65, 13.792], [2.177, 8.929, 15.061], [8.338, 4.967, 13.39], [3.83, 3.084, 16.374]]}, "structure_after_r2SCAN": {"cell_angstrom": [10.5, 10.5, 29.0], "elements": "O O Si O O O O Si O O O Si O O O Si O Si Si O O O O O O O Si O Si Si O O O Si O O Si O Si O Si O O O O Si O O Si O Si O O O O Si O O Si O O Si Si O O Si Si O Si Si O O O Hf O Hf O Hf Hf Hf Hf Hf O O O O O Hf O O O O O O O Hf O Hf O Hf O Hf O O Hf O Hf O Hf O O O Hf O O O O Hf O O O O O Hf O Hf Hf O O O Hf O Hf O O O O Hf O Hf O O O O O Gd Gd Gd O O Gd O O Ge O Gd O O O O O O Gd Ge O", "tags": "011101100111100111110100110110010101000001100110000011000111101100001101111222121222221211121211222122211122121111222122121211211211111122222121111111111111111111111", "positions_angstrom": [[8.967, 6.445, 8.153], [8.639, 6.533, 12.554], [2.164, 2.924, 11.564], [5.448, 4.86, 11.542], [9.405, 0.626, 8.039], [6.029, 7.292, 12.208], [9.443, 5.063, 10.329], [9.169, 3.607, 6.284], [5.308, 5.463, 5.325], [3.722, 5.313, 14.475], [7.868, 9.018, 12.548], [7.629, 7.57, 11.856], [3.48, 6.424, 11.883], [7.286, 8.563, 7.917], [1.901, 3.538, 7.566], [1.656, 9.239, 10.686], [8.689, 0.119, 10.576], [2.038, 4.377, 8.905], [9.751, 10.304, 9.38], [2.965, 9.457, 9.728], [4.008, 9.13, 7.406], [3.623, 4.712, 9.114], [6.119, 5.39, 7.758], [0.86, 5.498, 8.826], [5.351, 0.392, 11.526], [7.623, 1.035, 12.8], [3.455, 10.267, 8.401], [1.048, 7.786, 10.846], [6.01, 1.033, 12.883], [6.698, 5.622, 6.206], [3.082, 10.198, 5.244], [0.7, 10.432, 10.05], [2.336, 0.606, 7.577], [8.615, 10.439, 12.181], [7.866, 4.524, 5.859], [1.089, 1.852, 12.104], [9.377, 0.523, 6.412], [7.292, 7.122, 5.85], [1.704, 3.716, 5.963], [3.676, 7.601, 5.11], [1.979, 0.696, 5.982], [1.952, 9.803, 12.229], [5.036, 6.75, 9.743], [3.804, 6.419, 7.29], [4.608, 0.813, 8.924], [3.117, 6.432, 13.496], [5.999, 2.61, 10.384], [8.884, 2.026, 5.96], [8.414, 7.812, 8.827], [9.402, 3.874, 7.869], [4.685, 5.792, 8.481], [0.396, 0.261, 5.835], [1.541, 3.596, 10.22], [2.152, 4.114, 12.629], [2.661, 4.949, 5.4], [9.754, 5.168, 8.774], [0.123, 4.007, 5.602], [8.704, 0.965, 15.884], [6.251, 3.503, 11.732], [3.756, 7.871, 13.908], [7.763, 7.594, 10.278], [7.172, 8.71, 6.283], [1.08, 0.506, 12.949], [3.481, 2.133, 11.032], [8.358, 9.813, 5.914], [4.127, 9.036, 5.789], [3.829, 6.07, 5.707], [2.122, 2.226, 5.407], [4.976, 6.361, 11.309], [4.824, 1.467, 10.398], [5.762, 9.239, 5.617], [9.686, 8.762, 8.926], [3.582, 4.498, 20.094], [3.521, 3.378, 18.207], [1.914, 4.687, 18.051], [3.549, 9.592, 22.168], [0.047, 5.71, 23.648], [1.796, 1.755, 23.272], [3.447, 8.684, 17.792], [7.044, 4.348, 22.178], [5.269, 5.756, 19.608], [1.797, 7.007, 23.276], [8.787, 5.758, 21.696], [7.049, 8.156, 23.703], [8.785, 0.507, 21.685], [0.047, 8.153, 23.699], [3.616, 7.036, 19.187], [0.046, 4.344, 22.174], [7.088, 9.764, 20.143], [9.889, 1.628, 18.73], [6.813, 6.978, 19.379], [5.3, 8.477, 21.887], [8.721, 4.035, 18.147], [1.796, 5.757, 21.693], [2.161, 7.622, 16.719], [0.252, 3.394, 18.206], [7.044, 2.903, 23.701], [7.046, 9.594, 22.168], [8.793, 3.231, 21.884], [8.05, 2.383, 17.112], [8.796, 8.477, 21.884], [0.045, 9.593, 22.17], [7.041, 0.461, 23.642], [0.003, 4.681, 19.997], [0.131, 7.272, 17.075], [8.693, 6.768, 17.784], [8.792, 1.757, 23.27], [5.295, 3.231, 21.887], [8.8, 0.202, 19.53], [5.298, 5.76, 21.695], [5.478, 9.323, 18.153], [3.977, 9.533, 16.0], [7.044, 7.994, 17.638], [-0.01, 2.99, 16.367], [3.548, 0.458, 23.641], [1.798, 3.228, 21.882], [0.047, 2.901, 23.694], [8.575, 5.564, 19.443], [5.294, 0.508, 21.683], [3.547, 8.152, 23.699], [6.964, 4.564, 20.11], [1.797, 8.478, 21.884], [0.552, 7.16, 19.043], [5.298, 7.007, 23.281], [5.721, 7.09, 16.475], [1.71, 0.417, 19.52], [5.294, 1.754, 23.271], [5.085, 4.664, 17.969], [1.907, 2.305, 18.99], [0.038, 0.46, 23.641], [5.478, 0.31, 19.47], [8.73, 9.454, 17.918], [1.901, 5.927, 19.618], [4.478, 1.576, 18.258], [-0.154, 8.847, 15.738], [0.077, 9.884, 20.101], [7.043, 5.711, 23.658], [8.795, 7.008, 23.28], [3.543, 2.9, 23.701], [3.547, 4.344, 22.175], [1.794, 0.505, 21.688], [10.062, 4.506, 13.469], [3.546, 5.71, 23.65], [3.547, 9.985, 19.969], [6.373, 2.694, 16.18], [5.656, 8.528, 14.604], [4.535, 1.276, 15.947], [1.254, 4.279, 14.906], [1.992, 10.006, 17.851], [10.025, 10.467, 12.955], [5.439, 4.816, 15.726], [7.548, 8.85, 15.751], [7.243, 5.191, 14.582], [8.956, 9.813, 16.149], [7.764, 3.81, 12.119], [0.547, 5.774, 11.646], [5.583, 2.614, 12.973], [7.214, 1.33, 18.631], [0.203, 5.67, 16.167], [5.504, 0.239, 14.177], [1.717, 0.577, 14.418], [1.525, 6.615, 13.711], [2.026, 8.905, 14.819], [8.395, 4.908, 13.341], [3.431, 3.149, 16.235]]}, "run_times": ["melt and quench of 2 cells with the learned potential PET-MAD, 64 runs (165 atoms): 3,140 to 6,475 s each on 4 vCPUs (AMD EPYC, Intel Xeon).", "r²SCAN relaxation in VASP, 128 runs (165 atoms): 1,196 to 7,557 s each on 16 vCPUs (AMD EPYC, Intel Xeon).", "HSE06 single point in VASP, 4 runs (165 atoms): 1,632 to 2,377 s each on 16 vCPUs (AMD EPYC)."]}